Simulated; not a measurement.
{"formula": "ZrCo2Ni4", "space_group": "I4/mmm", "property": "electric field gradients and quadrupole couplings", "method": {"name": "r²SCAN", "program": "our DFT code", "known_error": "In our tests on 74 crystals, none a known magnet or with a U, 83 quadrupole couplings lay typically 10% from the measured ones, but small ones can be far off, and in four salts with nearly degenerate d orbitals Fe's Mössbauer splittings were mostly 1.6 to 3 times too large."}, "notes": ["The gradients are for atoms at rest. Vzz is the tensor's principal value of largest size. A coupling is the size of eQVzz/h, for the isotope's tabulated quadrupole moment Q (Stone, IAEA, INDC(NDS)-0833, 2021).", "The gradient at Ni is less sure than the known error says. In our repeats of gradients over 0.3 × 10²¹ V/m² that passed our other checks, our DFT code's and VASP's sizes differed by over a quarter at 17 of 48 sites of Ni and 12 of 44 of Ir, against 4% of all others.", "The gradients are those of the magnetic state, whose order, uneven filling of the orbitals or slight distortion can give a site a gradient or an asymmetry that the structure's symmetry forbids. Where it makes a site's atoms differ, the largest is given. An NQR line leaves out the hyperfine field of that order, which would split it.", "The remaining notes are on the crystal's structure and ground state.", "r²SCAN puts the magnetic metals Cr, Fe and Co too low in energy beside many of their compounds, so one that has been made can seem unstable, most of all where that element is among its competing phases.", "r²SCAN can give a metal moments that are too large, or that the real one lacks, and can choose the wrong order."], "caution": "Some of these results are doubtful; see the notes after them.", "values": {"sites": {"Zr": {"Vzz_1e21_V_per_m2": -0.95, "asymmetry": 0.0, "isotope": "91Zr", "quadrupole_coupling_size_MHz": 4.03, "highest_NQR_line_MHz": 1.21}, "Co": {"Vzz_1e21_V_per_m2": -2.61, "asymmetry": 0.0, "Vzz_axis": "along c (towards a neighbouring Co)", "isotope": "59Co", "quadrupole_coupling_size_MHz": 26.5, "highest_NQR_line_MHz": 5.67}, "Ni": {"Vzz_1e21_V_per_m2": -3.32, "asymmetry": 0.54, "isotope": "61Ni", "quadrupole_coupling_size_MHz": 13.0, "highest_NQR_line_MHz": 6.81}}}, "structure": {"cell": {"a": 6.054, "c": 4.627}, "sites": [["Zr", "2a", 0, 0, 0], ["Co", "4d", 0, 0.5, 0.25], ["Ni", "8h", 0.3046, 0.3046, 0]], "relaxed_in": "r²SCAN", "starting_structure": "a calculated one from the Alexandria database"}, "ground_state": {"method": "r²SCAN", "program": "our DFT code", "energy_above_hull_meV_per_atom": 79, "magnetic_order": "ferromagnetic"}, "notes_on_the_results": {"notes": ["By Löwdin's projections, Co's d orbitals hold 7.71 electrons, and dxy + dx²−y² − (dxz + dyz)/2 − dz² is −0.07, with z along the axis of Vzz. These counts move charge from anions to cations, so they compare only between sites with like neighbours, and to about 0.03 electron. A positive imbalance makes Vzz more positive, but uneven p orbitals, which aren't counted, often outweigh it.", "At Zr and Ni, a coarser mesh of k-points may change the gradient by up to a quarter, or by 0.04 × 10²¹ V/m² where it is small."]}, "run_times": {"this_property": ["Our DFT code, r²SCAN single point with electric field gradients, 2 runs (7 atoms, spin-polarised): 32 s (14×14×14 k-mesh) and 60 s (5,184 k-points) on 16 vCPUs (AMD EPYC).", "Our DFT code, r²SCAN single point (7 atoms, 11×11×11 k-mesh, spin-polarised): 2.3 min on 4 vCPUs (Intel Xeon).", "Together these used 34 vCPU-minutes."]}}